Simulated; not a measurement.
{"material": "TiB₂ on CdTe(110)", "family": "semiconductors under one contact", "design": {"semiconductor": "CdTe", "face": "(110)", "contact": "TiB2"}, "name": "TiB₂ on CdTe(110)", "semiconductor": "CdTe", "semiconductor_face": "(110)", "contact": "TiB2", "contact_structure": "AlB₂ type", "contact_space_group": "P6/mmm", "spin": "none, so any magnetic order is left out", "terminating_element": null, "segregated_element": null, "method": "Periodic cells of alternating semiconductor and contact, each with two interfaces and its own orientation of the contact, which takes the strain. The learned potential PET-MAD chose each cell's endings and arrangement. Our DFT code then relaxed all but the semiconductor's middle in r²SCAN (PAW, 480 eV). A barrier joins r²SCAN's Fermi level to the bulk's HSE06 band edges through the electrostatic potential in that middle, with spin–orbit coupling in the valence edge. It and the interface energy are means of the cell's two interfaces. The interface energy is against the bulk semiconductor and the strained contact, whose strain energy is the learned potential's, at the chemical potentials given, which are in the middle of any range that is left free, and against the pure element for any added atoms. That with no reservoir has each cell at the potentials that favour it least, of those that the two crystals allow. A relaxation has settled once its forces are under 0.12 eV/Å and the next step promises under 0.03 eV, or once they are under 0.35 eV/Å and two steps have gained under 0.03 eV.", "check_against_measurements": {"summary": "The calculated electron barriers were compared with 84 published values, for cleanly laid metals and a few silicides on 16 semiconductors, and their difference between two semiconductors under one contact was 0.42 eV off (root mean square), or 0.38 eV without two partly finished cases. Diamond, SiC, GaN and ZnO were then set aside, as their barriers had been 0.6 to 1.2 eV off in separate checks of changing the contact, and on the other eleven it was 0.30 eV off, against 0.58 eV for predicting none, with barriers that were 0.16 eV too low on average, and nearly 0.4 eV on ZnS, ZnTe and CdTe. The difference between two contacts on one III–V crystal was worse than predicting none, and so was that between two nitrides or other such compounds on Si or Ge. On Ge, counting a later comparison, six of the seven contacts that were calculated under 0.35 eV measure 0.49 to 0.60. The ordered alloys, InAs, GaSb, AlSb, AlP, BP, BAs, BeTe, CdSe, the polar faces of CdS, compound contacts on any of these but Si and Ge, hole barriers, interface energies and the effect of changing the face are unchecked.", "properties": {"electron barrier": {"bar": "missed, with an error in a change of 0.42 eV, against a bar of 0.40 and 1.50 for predicting no change, once two partly finished cases are counted", "least_change_taken_as_resolved": "0.45 eV"}}, "failed": {"a barrier's change between two contacts on one III–V crystal": "an error in a change of 0.22 eV, against a bar of 0.40 and 0.17 for predicting no change", "a barrier's change between two nitrides or other such compounds on Si or Ge": "an error in a change of 0.36 eV, against a bar of 0.40 and 0.26 for predicting no change"}}, "notes": ["every interface is clean and at 0 K; the search lets the outer 3 to 4 Å of each crystal mix, which for a reactive metal can take up most or all of the contact, as that may be only 11 Å thick", "the search is short and can miss the lowest arrangement, and the barriers have no image lowering or band bending", "the k-mesh is shifted to leave out the zone's centre, so states at a band's very edge aren't sampled; a negative barrier means that the Fermi level lies in the band, and its size is rough", "VASP supplied the band edges' small steps from the k-mesh to the true extrema, and the spin–orbit shift"], "caution": "Some of these results are doubtful; see the notes after them.", "electron_barrier_eV": -0.1, "hole_barrier_eV": 1.35, "hse06_band_gap_eV": 1.24, "interface_energy_J_per_m2": 1.79, "interface_energy_with_no_reservoir_J_per_m2": 3.64, "values_are": "means over the cells", "cells_without_a_result": 0, "barrier_standard_error_eV": 0.19, "barrier_standard_error_is": "from these cells' scatter", "chemical_potentials_against_the_elements_eV": {"Cd": -0.57, "Te": -0.57, "Ti": -1.68, "B": -0.84}, "cells": [{"contact_face": "(10-10)", "contact_strains_percent": [2.2, 1.8], "area_angstrom2": 60.9, "formula": "B60Cd22Te27Ti36", "electron_barrier_eV": 0.26, "hole_barrier_eV": 0.98, "interface_energy_J_per_m2": 2.02, "k_mesh": [4, 4, 1], "largest_force_eV_per_angstrom": 0.045, "relaxation_settled": true, "thickest_mixed_layer_angstrom": 0.0, "contact_atoms": 96, "contact_atoms_over_3.6_angstrom_from_the_semiconductors": 72, "structure_from_the_learned_potential": {"lattice_angstrom": [[0.0, 6.561, 0.0], [-9.278, 0.0, 0.0], [-2.475, -0.769, 43.76]], "species": ["Ti", "Ti", "Ti", "Ti", "Ti", "Ti", "B", "B", "B", "B", "B", "B", "B", "B", "B", "B", "B", "B", "Ti", "Ti", "Ti", "Ti", "Ti", "Ti", "Te", "Te", "Te", "Cd", "Te", "Cd", "Cd", "Te", "Te", "Te", "Cd", "Cd", "Te", "Te", "Cd", "Cd", "Te", "Te", "Cd", "Cd", "Te", "Te", "Cd", "Cd", "Te", "Te", "Cd", "Cd", "Te", "Te", "Cd", "Cd", "Te", "Te", "Cd", "Cd", "Te", "Te", "Cd", "Cd", "Cd", "Cd", "Te", "Te", "Cd", "Te", "Te", "Te", "Te", "Ti", "Ti", "Ti", "Ti", "Ti", "Ti", "B", "B", "B", "B", "B", "B", "B", "B", "B", "B", "B", "B", "Ti", "Ti", "Ti", "Ti", "Ti", "Ti", "B", "B", "B", "B", "B", "B", "B", "B", "B", "B", "B", "B", "Ti", "Ti", "Ti", "Ti", "Ti", "Ti", "B", "B", "B", "B", "B", "B", "B", "B", "B", "B", "B", "B", "Ti", "Ti", "Ti", "Ti", "Ti", "Ti", "B", "B", "B", "B", "B", "B", "B", "B", "B", "B", "B", "B"], "cartesian_positions_angstrom": [[-1.547, 1.047, -19.019], [-7.742, 1.047, -19.019], [-7.742, 4.329, -19.019], [-1.547, 4.329, -19.019], [-4.644, 1.05, -19.018], [-4.644, 4.328, -19.016], [-6.184, 2.686, -18.164], [-3.105, 2.686, -18.164], [-0.006, 2.686, -18.16], [-6.206, 5.969, -18.131], [-3.083, 5.968, -18.132], [-0.006, 5.967, -18.093], [-7.748, 2.689, -17.368], [-1.542, 2.689, -17.368], [-4.645, 5.975, -17.314], [-4.645, 2.689, -17.267], [-1.55, 5.97, -17.24], [-7.74, 5.97, -17.241], [-6.211, 4.29, -16.496], [-3.073, 4.289, -16.496], [-3.074, 1.086, -16.495], [-6.21, 1.086, -16.493], [-0.003, 4.266, -16.4], [-0.004, 1.101, -16.386], [-4.639, 5.948, -14.829], [-7.429, 2.678, -14.499], [-1.852, 2.678, -14.497], [0.005, 6.053, -13.991], [-4.646, 4.924, -11.637], [-6.958, 3.344, -11.551], [-2.336, 3.344, -11.552], [-0.007, 4.969, -11.402], [-6.926, 1.628, -9.312], [-2.359, 1.629, -9.312], [-4.64, 6.47, -9.296], [-9.28, 0.095, -9.115], [-4.642, 4.912, -6.945], [-0.002, 4.883, -6.928], [-2.34, 3.258, -6.968], [-6.941, 3.258, -6.969], [-2.32, 1.64, -4.639], [-6.959, 1.64, -4.639], [0.0, 0.0, -4.639], [-4.639, 0.0, -4.639], [0.0, 4.92, -2.32], [-4.639, 4.92, -2.32], [-6.959, 3.28, -2.32], [-2.32, 3.28, -2.32], [-6.959, 1.64, 0.0], [-2.32, 1.64, 0.0], [-4.639, 0.0, 0.0], [0.0, 0.0, 0.0], [-4.639, 4.92, 2.32], [0.0, 4.92, 2.32], [-2.32, 3.28, 2.32], [-6.959, 3.28, 2.32], [-2.32, 1.64, 4.639], [-6.959, 1.64, 4.639], [0.0, 0.0, 4.639], [-4.639, 0.0, 4.639], [0.027, 4.903, 6.941], [-4.68, 4.97, 7.031], [-6.946, 3.193, 7.019], [-2.357, 3.364, 6.846], [-4.758, 0.168, 9.291], [-9.263, -0.012, 9.271], [-2.286, 1.771, 9.212], [-7.08, 1.721, 9.432], [-1.736, 4.397, 10.387], [-4.096, 5.221, 11.77], [-8.78, 5.206, 12.386], [-5.851, 1.922, 12.669], [-2.246, 1.903, 12.705], [-4.025, 0.222, 14.23], [-4.04, 3.615, 14.232], [-7.198, 3.612, 14.351], [-7.195, 0.232, 14.357], [-0.867, 3.61, 14.364], [-0.862, 0.228, 14.367], [-5.599, 5.201, 15.097], [-2.465, 5.199, 15.099], [-8.67, 1.921, 15.121], [-5.589, 1.918, 15.117], [-2.467, 1.919, 15.131], [-8.666, 5.2, 15.258], [-4.031, 1.92, 15.918], [-4.031, 5.2, 15.95], [-7.133, 1.92, 15.98], [-0.925, 1.92, 15.989], [-0.952, 5.198, 16.029], [-7.108, 5.2, 16.029], [-5.575, 3.561, 16.84], [-5.575, 0.279, 16.841], [-2.485, 3.562, 16.845], [-2.484, 0.278, 16.845], [-8.668, 0.28, 16.895], [-8.667, 3.56, 16.894], [-7.113, 5.2, 17.781], [-7.118, 1.92, 17.755], [-0.946, 5.2, 17.782], [-0.941, 1.92, 17.76], [-4.031, 5.2, 17.741], [-4.03, 1.92, 17.724], [-8.669, 5.201, 18.632], [-8.668, 1.92, 18.623], [-2.492, 5.2, 18.62], [-2.489, 1.92, 18.607], [-5.568, 5.201, 18.62], [-5.571, 1.92, 18.605], [-0.938, 3.56, 19.492], [-0.938, 0.28, 19.492], [-4.028, 3.56, 19.479], [-4.028, 0.281, 19.478], [-7.118, 3.56, 19.49], [-7.118, 0.281, 19.49], [-8.668, 5.2, 20.375], [-8.668, 1.92, 20.367], [-2.488, 5.2, 20.369], [-2.486, 1.92, 20.36], [-5.57, 5.2, 20.369], [-5.572, 1.92, 20.358], [-0.94, 5.2, 21.24], [-0.938, 1.92, 21.231], [-4.028, 5.2, 21.238], [-4.03, 1.92, 21.228], [-7.12, 5.2, 21.237], [-7.12, 1.92, 21.228], [-2.482, 3.56, 22.111], [-2.482, 0.28, 22.111], [-5.573, 3.561, 22.108], [-5.573, 0.28, 22.107], [-8.667, 3.561, 22.111], [-8.666, 0.28, 22.111], [-0.939, 5.2, 22.99], [-0.935, 1.919, 22.978], [-4.026, 5.2, 22.99], [-4.03, 1.919, 22.977], [-7.12, 5.2, 22.988], [-7.12, 1.92, 22.973], [-2.482, 5.2, 23.862], [-2.482, 1.92, 23.829], [-5.573, 5.2, 23.85], [-5.578, 1.92, 23.831], [-8.668, 5.2, 23.85], [-8.663, 1.92, 23.831]]}, "structure_relaxed_in_r2scan": {"lattice_angstrom": [[0.0, 6.561, 0.0], [-9.278, 0.0, 0.0], [-2.479, -0.76, 43.722]], "species": ["Ti", "Ti", "Ti", "Ti", "Ti", "Ti", "B", "B", "B", "B", "B", "B", "B", "B", "B", "B", "B", "B", "Ti", "Ti", "Ti", "Ti", "Ti", "Ti", "Te", "Te", "Te", "Cd", "Te", "Cd", "Cd", "Te", "Te", "Te", "Cd", "Cd", "Te", "Te", "Cd", "Cd", "Te", "Te", "Cd", "Cd", "Te", "Te", "Cd", "Cd", "Te", "Te", "Cd", "Cd", "Te", "Te", "Cd", "Cd", "Te", "Te", "Cd", "Cd", "Te", "Te", "Cd", "Cd", "Cd", "Cd", "Te", "Te", "Cd", "Te", "Te", "Te", "Te", "Ti", "Ti", "Ti", "Ti", "Ti", "Ti", "B", "B", "B", "B", "B", "B", "B", "B", "B", "B", "B", "B", "Ti", "Ti", "Ti", "Ti", "Ti", "Ti", "B", "B", "B", "B", "B", "B", "B", "B", "B", "B", "B", "B", "Ti", "Ti", "Ti", "Ti", "Ti", "Ti", "B", "B", "B", "B", "B", "B", "B", "B", "B", "B", "B", "B", "Ti", "Ti", "Ti", "Ti", "Ti", "Ti", "B", "B", "B", "B", "B", "B", "B", "B", "B", "B", "B", "B"], "cartesian_positions_angstrom": [[-1.544, 1.04, -19.01], [-7.743, 1.04, -19.01], [-7.746, 4.319, -19.01], [-1.541, 4.318, -19.01], [-4.644, 1.046, -19.007], [-4.644, 4.316, -19.004], [-6.191, 2.68, -18.155], [-3.095, 2.68, -18.156], [-0.005, 2.676, -18.155], [-6.203, 5.96, -18.116], [-3.084, 5.96, -18.116], [-0.005, 5.961, -18.091], [-7.747, 2.677, -17.359], [-1.541, 2.677, -17.359], [-4.644, 5.965, -17.287], [-4.644, 2.678, -17.255], [-1.553, 5.959, -17.232], [-7.734, 5.959, -17.232], [-6.238, 4.262, -16.488], [-3.048, 4.264, -16.488], [-3.057, 1.094, -16.492], [-6.229, 1.096, -16.492], [-0.004, 4.272, -16.408], [-0.005, 1.074, -16.4], [-4.644, 5.936, -14.883], [-7.425, 2.668, -14.469], [-1.864, 2.668, -14.469], [-0.008, 6.016, -14.03], [-4.644, 4.967, -11.647], [-6.952, 3.36, -11.601], [-2.336, 3.359, -11.6], [-0.005, 4.984, -11.4], [-6.923, 1.65, -9.318], [-2.361, 1.649, -9.317], [-4.642, 6.494, -9.294], [-9.281, 0.113, -9.139], [-4.641, 4.917, -6.941], [-0.002, 4.902, -6.929], [-2.334, 3.269, -6.981], [-6.948, 3.269, -6.982], [-2.32, 1.64, -4.639], [-6.959, 1.64, -4.639], [0.0, 0.0, -4.639], [-4.639, 0.0, -4.639], [0.0, 4.92, -2.32], [-4.639, 4.92, -2.32], [-6.959, 3.28, -2.32], [-2.32, 3.28, -2.32], [-6.959, 1.64, 0.0], [-2.32, 1.64, 0.0], [-4.639, 0.0, 0.0], [0.0, 0.0, 0.0], [-4.639, 4.92, 2.32], [0.0, 4.92, 2.32], [-2.32, 3.28, 2.32], [-6.959, 3.28, 2.32], [-2.32, 1.64, 4.639], [-6.959, 1.64, 4.639], [0.0, 0.0, 4.639], [-4.639, 0.0, 4.639], [0.029, 4.899, 6.934], [-4.678, 4.974, 7.023], [-6.944, 3.194, 7.027], [-2.354, 3.358, 6.869], [-4.735, 0.184, 9.295], [-9.242, -0.029, 9.3], [-2.268, 1.771, 9.218], [-7.06, 1.732, 9.435], [-1.725, 4.427, 10.458], [-4.115, 5.225, 11.749], [-8.77, 5.229, 12.431], [-5.849, 1.927, 12.705], [-2.229, 1.908, 12.748], [-4.029, 0.202, 14.239], [-4.045, 3.628, 14.253], [-7.202, 3.602, 14.376], [-7.197, 0.242, 14.379], [-0.869, 3.618, 14.382], [-0.864, 0.224, 14.386], [-5.601, 5.198, 15.112], [-2.462, 5.2, 15.114], [-8.671, 1.92, 15.131], [-5.59, 1.917, 15.135], [-2.47, 1.922, 15.138], [-8.662, 5.198, 15.255], [-4.034, 1.918, 15.94], [-4.031, 5.199, 15.966], [-7.129, 1.921, 15.993], [-0.932, 1.921, 15.996], [-0.942, 5.2, 16.036], [-7.117, 5.201, 16.035], [-5.574, 3.564, 16.85], [-5.574, 0.274, 16.85], [-2.488, 3.568, 16.85], [-2.486, 0.271, 16.85], [-8.668, 0.274, 16.9], [-8.668, 3.566, 16.902], [-7.116, 5.2, 17.779], [-7.118, 1.919, 17.754], [-0.943, 5.2, 17.779], [-0.944, 1.92, 17.754], [-4.03, 5.2, 17.741], [-4.031, 1.919, 17.724], [-8.669, 5.2, 18.636], [-8.67, 1.92, 18.621], [-2.49, 5.2, 18.622], [-2.489, 1.919, 18.604], [-5.571, 5.2, 18.621], [-5.573, 1.919, 18.605], [-0.938, 3.559, 19.484], [-0.937, 0.28, 19.484], [-4.03, 3.56, 19.472], [-4.031, 0.279, 19.471], [-7.121, 3.56, 19.484], [-7.121, 0.279, 19.485], [-8.669, 5.2, 20.37], [-8.67, 1.92, 20.361], [-2.487, 5.2, 20.363], [-2.487, 1.92, 20.351], [-5.572, 5.2, 20.363], [-5.573, 1.919, 20.352], [-0.94, 5.2, 21.228], [-0.94, 1.92, 21.218], [-4.029, 5.2, 21.227], [-4.03, 1.92, 21.216], [-7.12, 5.2, 21.23], [-7.121, 1.92, 21.218], [-2.485, 3.56, 22.1], [-2.485, 0.279, 22.101], [-5.577, 3.56, 22.102], [-5.577, 0.279, 22.102], [-8.667, 3.561, 22.104], [-8.667, 0.278, 22.103], [-0.941, 5.2, 22.976], [-0.939, 1.919, 22.958], [-4.027, 5.2, 22.974], [-4.028, 1.919, 22.957], [-7.121, 5.2, 22.974], [-7.122, 1.921, 22.956], [-2.484, 5.2, 23.844], [-2.484, 1.919, 23.81], [-5.578, 5.199, 23.84], [-5.58, 1.92, 23.817], [-8.667, 5.199, 23.841], [-8.665, 1.92, 23.817]]}}, {"contact_face": "(0001)", "contact_strains_percent": [5.7, -0.9], "area_angstrom2": 91.3, "formula": "B88Cd28Te35Ti55", "electron_barrier_eV": -0.35, "hole_barrier_eV": 1.59, "interface_energy_J_per_m2": 1.6, "rough_electron_barriers_at_the_semiconductors_upper_and_lower_faces_from_the_field_in_its_middle_eV": [-0.53, -0.16], "depth_of_the_deepest_atom_whose_bonding_differs_from_the_bulks_angstrom": 5.0, "k_mesh": [4, 2, 1], "largest_force_eV_per_angstrom": 0.066, "relaxation_settled": true, "thickest_mixed_layer_angstrom": 0.0, "contact_atoms": 143, "contact_atoms_over_3.6_angstrom_from_the_semiconductors": 121, "structure_from_the_learned_potential": {"lattice_angstrom": [[4.639, 6.561, 0.0], [-9.278, 6.561, 0.0], [-1.102, 1.738, 39.171]], "species": ["Ti", "Ti", "Ti", "Ti", "Ti", "Ti", "Ti", "Ti", "Ti", "Ti", "Ti", "B", "B", "B", "B", "B", "B", "B", "B", "B", "B", "B", "B", "B", "B", "B", "B", "B", "B", "B", "B", "B", "B", "Ti", "Ti", "Ti", "Ti", "Ti", "Ti", "Ti", "Ti", "Ti", "Ti", "Ti", "Te", "Te", "Te", "Te", "Te", "Cd", "Cd", "Te", "Te", "Te", "Cd", "Cd", "Cd", "Te", "Te", "Te", "Cd", "Cd", "Cd", "Te", "Te", "Te", "Cd", "Cd", "Cd", "Te", "Te", "Te", "Cd", "Cd", "Cd", "Te", "Te", "Te", "Cd", "Cd", "Cd", "Te", "Te", "Te", "Cd", "Cd", "Cd", "Te", "Te", "Te", "Cd", "Cd", "Cd", "Te", "Te", "Te", "Cd", "Cd", "Cd", "Cd", "Cd", "Te", "Te", "Te", "Te", "Te", "Te", "Ti", "Ti", "Ti", "Ti", "Ti", "Ti", "Ti", "Ti", "Ti", "Ti", "Ti", "B", "B", "B", "B", "B", "B", "B", "B", "B", "B", "B", "B", "B", "B", "B", "B", "B", "B", "B", "B", "B", "B", "Ti", "Ti", "Ti", "Ti", "Ti", "Ti", "Ti", "Ti", "Ti", "Ti", "Ti", "B", "B", "B", "B", "B", "B", "B", "B", "B", "B", "B", "B", "B", "B", "B", "B", "B", "B", "B", "B", "B", "B", "Ti", "Ti", "Ti", "Ti", "Ti", "Ti", "Ti", "Ti", "Ti", "Ti", "Ti", "B", "B", "B", "B", "B", "B", "B", "B", "B", "B", "B", "B", "B", "B", "B", "B", "B", "B", "B", "B", "B", "B"], "cartesian_positions_angstrom": [[-1.575, 3.253, -17.426], [1.378, 2.05, -17.425], [-4.948, 7.415, -17.419], [0.533, 8.019, -17.417], [-5.368, 10.41, -17.415], [-1.993, 6.231, -17.415], [-4.532, 4.443, -17.413], [0.96, 5.039, -17.415], [3.487, 6.821, -17.412], [-7.482, 5.626, -17.404], [-2.417, 9.213, -17.404], [-6.077, 8.813, -15.858], [-3.408, 3.06, -15.842], [-2.283, 1.663, -15.845], [0.255, 3.448, -15.846], [-0.443, 1.86, -15.837], [-6.776, 7.206, -15.828], [-4.241, 9.01, -15.826], [-3.826, 6.028, -15.825], [2.083, 3.644, -15.823], [-0.155, 6.428, -15.824], [-3.125, 7.611, -15.822], [-0.861, 4.837, -15.816], [-2.701, 4.653, -15.815], [-8.611, 7.021, -15.81], [-1.279, 7.814, -15.804], [-4.674, 11.992, -15.804], [-1.717, 10.801, -15.8], [1.664, 6.623, -15.798], [-0.601, 9.422, -15.793], [2.784, 5.238, -15.789], [-3.547, 10.608, -15.784], [-5.651, 5.824, -15.786], [-1.596, 3.232, -14.353], [1.424, 2.047, -14.345], [-4.974, 7.458, -14.326], [0.57, 8.047, -14.322], [-2.437, 9.178, -14.296], [-5.386, 10.356, -14.294], [3.497, 6.883, -14.284], [-1.966, 6.24, -14.28], [0.921, 4.999, -14.258], [-4.479, 4.451, -14.227], [-7.503, 5.633, -14.219], [0.081, 3.037, -12.226], [-3.689, 6.427, -12.188], [-1.703, 10.623, -12.169], [-0.03, 6.547, -12.167], [-4.997, 12.025, -12.116], [-6.18, 8.579, -11.962], [-3.135, 2.824, -11.914], [-2.366, 8.447, -9.297], [-2.38, 1.798, -9.326], [-6.891, 8.07, -9.282], [4.553, 6.655, -9.365], [-0.117, 6.87, -9.003], [-4.451, 6.746, -8.807], [-4.636, 4.814, -6.859], [-4.691, 11.559, -7.052], [0.037, 4.926, -6.998], [-2.408, 9.859, -6.909], [-6.928, 9.828, -6.983], [-2.256, 3.298, -6.908], [-2.32, 8.201, -4.639], [-6.959, 8.201, -4.639], [-2.32, 1.64, -4.639], [-4.639, 6.561, -4.639], [-9.278, 6.561, -4.639], [0.0, 6.561, -4.639], [-4.639, 4.92, -2.32], [-4.639, 11.481, -2.32], [0.0, 4.92, -2.32], [-2.32, 9.841, -2.32], [-6.959, 9.841, -2.32], [-2.32, 3.28, -2.32], [-2.32, 8.201, 0.0], [-6.959, 8.201, 0.0], [-2.32, 1.64, 0.0], [-4.639, 6.561, 0.0], [-9.278, 6.561, 0.0], [0.0, 6.561, 0.0], [-4.639, 4.92, 2.32], [-4.639, 11.481, 2.32], [0.0, 4.92, 2.32], [-2.32, 9.841, 2.32], [-6.959, 9.841, 2.32], [-2.32, 3.28, 2.32], [-2.32, 8.201, 4.639], [-6.959, 8.201, 4.639], [-2.32, 1.64, 4.639], [-4.639, 6.561, 4.639], [-9.278, 6.561, 4.639], [0.0, 6.561, 4.639], [-4.625, 4.861, 6.997], [-4.598, 11.597, 7.028], [0.034, 5.192, 7.069], [-2.346, 9.902, 6.864], [-7.012, 10.23, 6.545], [-2.147, 3.631, 6.531], [-4.549, 12.314, 9.786], [-4.6, 4.924, 9.818], [-6.423, 7.415, 10.039], [-1.92, 6.224, 10.063], [-2.724, 9.661, 10.03], [0.695, 8.375, 10.08], [-0.585, 2.189, 10.07], [2.07, 4.295, 10.076], [-0.6, 9.768, 12.136], [-8.554, 7.355, 12.144], [-0.158, 6.78, 12.169], [0.277, 3.782, 12.164], [-3.086, 7.933, 12.158], [-6.074, 9.174, 12.164], [-2.261, 2.0, 12.214], [-2.745, 4.961, 12.231], [2.866, 5.605, 12.226], [-3.545, 10.982, 12.231], [-5.618, 6.144, 12.255], [-1.286, 8.161, 13.693], [-4.229, 9.358, 13.692], [-0.861, 5.18, 13.699], [0.981, 5.383, 13.698], [1.404, 2.403, 13.698], [-4.926, 7.764, 13.7], [1.672, 6.977, 13.709], [-1.553, 3.585, 13.711], [-2.41, 9.543, 13.715], [0.537, 8.357, 13.721], [-3.402, 3.379, 13.723], [2.1, 4.001, 13.719], [-0.419, 2.206, 13.72], [-1.981, 6.561, 13.722], [-3.81, 6.366, 13.724], [-5.348, 10.755, 13.716], [-6.752, 7.579, 13.722], [-6.351, 4.574, 13.723], [3.52, 7.183, 13.722], [-7.451, 5.984, 13.724], [-4.52, 4.764, 13.754], [-4.64, 12.357, 13.748], [-0.153, 6.77, 15.312], [0.275, 3.794, 15.311], [-6.052, 9.162, 15.314], [-3.104, 7.963, 15.315], [-2.258, 2.002, 15.321], [-2.68, 4.978, 15.324], [2.803, 5.585, 15.321], [-0.579, 9.744, 15.325], [-3.523, 10.945, 15.322], [-8.579, 7.379, 15.324], [-5.634, 6.177, 15.325], [-0.43, 2.204, 16.927], [-0.853, 5.184, 16.924], [-3.807, 6.376, 16.928], [-6.757, 7.572, 16.929], [1.677, 6.974, 16.926], [-1.277, 8.164, 16.928], [-4.228, 9.359, 16.926], [2.1, 3.993, 16.927], [-3.385, 3.394, 16.928], [-6.337, 4.587, 16.93], [-4.648, 12.343, 16.931], [-1.553, 3.59, 16.927], [-1.977, 6.571, 16.928], [-4.928, 7.766, 16.928], [1.4, 2.4, 16.928], [0.554, 8.36, 16.928], [-2.399, 9.553, 16.93], [-5.349, 10.748, 16.928], [0.977, 5.38, 16.925], [-4.508, 4.782, 16.932], [-7.459, 5.977, 16.93], [3.508, 7.17, 16.929], [0.275, 3.792, 18.535], [-0.147, 6.774, 18.535], [-3.1, 7.967, 18.537], [-6.052, 9.16, 18.537], [-2.256, 2.002, 18.536], [-0.57, 9.755, 18.537], [-3.522, 10.949, 18.539], [2.805, 5.582, 18.538], [-2.678, 4.984, 18.536], [-5.631, 6.178, 18.539], [-8.582, 7.371, 18.539], [-0.43, 2.202, 20.145], [-0.851, 5.186, 20.141], [-3.805, 6.379, 20.145], [-6.758, 7.57, 20.148], [1.679, 6.975, 20.146], [-1.273, 8.168, 20.143], [-4.225, 9.361, 20.147], [2.101, 3.992, 20.144], [-3.382, 3.396, 20.143], [-6.335, 4.59, 20.149], [-4.647, 12.342, 20.149], [-1.552, 3.591, 20.144], [-1.973, 6.575, 20.143], [-4.926, 7.766, 20.146], [1.4, 2.397, 20.146], [0.557, 8.363, 20.146], [-2.396, 9.556, 20.148], [-5.348, 10.748, 20.147], [0.979, 5.381, 20.144], [-4.505, 4.785, 20.145], [-7.458, 5.976, 20.149], [3.509, 7.169, 20.146]]}, "structure_relaxed_in_r2scan": {"lattice_angstrom": [[4.639, 6.561, 0.0], [-9.278, 6.561, 0.0], [-1.11, 1.736, 39.133]], "species": ["Ti", "Ti", "Ti", "Ti", "Ti", "Ti", "Ti", "Ti", "Ti", "Ti", "Ti", "B", "B", "B", "B", "B", "B", "B", "B", "B", "B", "B", "B", "B", "B", "B", "B", "B", "B", "B", "B", "B", "B", "Ti", "Ti", "Ti", "Ti", "Ti", "Ti", "Ti", "Ti", "Ti", "Ti", "Ti", "Te", "Te", "Te", "Te", "Te", "Cd", "Cd", "Te", "Te", "Te", "Cd", "Cd", "Cd", "Te", "Te", "Te", "Cd", "Cd", "Cd", "Te", "Te", "Te", "Cd", "Cd", "Cd", "Te", "Te", "Te", "Cd", "Cd", "Cd", "Te", "Te", "Te", "Cd", "Cd", "Cd", "Te", "Te", "Te", "Cd", "Cd", "Cd", "Te", "Te", "Te", "Cd", "Cd", "Cd", "Te", "Te", "Te", "Cd", "Cd", "Cd", "Cd", "Cd", "Te", "Te", "Te", "Te", "Te", "Te", "Ti", "Ti", "Ti", "Ti", "Ti", "Ti", "Ti", "Ti", "Ti", "Ti", "Ti", "B", "B", "B", "B", "B", "B", "B", "B", "B", "B", "B", "B", "B", "B", "B", "B", "B", "B", "B", "B", "B", "B", "Ti", "Ti", "Ti", "Ti", "Ti", "Ti", "Ti", "Ti", "Ti", "Ti", "Ti", "B", "B", "B", "B", "B", "B", "B", "B", "B", "B", "B", "B", "B", "B", "B", "B", "B", "B", "B", "B", "B", "B", "Ti", "Ti", "Ti", "Ti", "Ti", "Ti", "Ti", "Ti", "Ti", "Ti", "Ti", "B", "B", "B", "B", "B", "B", "B", "B", "B", "B", "B", "B", "B", "B", "B", "B", "B", "B", "B", "B", "B", "B"], "cartesian_positions_angstrom": [[-1.574, 3.248, -17.419], [1.384, 2.051, -17.418], [-4.946, 7.414, -17.412], [0.539, 8.016, -17.403], [-5.364, 10.41, -17.41], [-1.99, 6.231, -17.406], [-4.527, 4.44, -17.406], [0.967, 5.042, -17.402], [3.492, 6.821, -17.401], [-7.478, 5.626, -17.399], [-2.415, 9.21, -17.397], [-6.071, 8.813, -15.84], [-3.406, 3.057, -15.824], [-2.276, 1.665, -15.823], [0.262, 3.448, -15.835], [-0.443, 1.859, -15.831], [-6.775, 7.208, -15.82], [-4.239, 9.006, -15.817], [-3.819, 6.023, -15.818], [2.091, 3.647, -15.811], [-0.15, 6.427, -15.809], [-3.119, 7.608, -15.812], [-0.86, 4.836, -15.81], [-2.702, 4.65, -15.808], [-8.602, 7.021, -15.794], [-1.28, 7.811, -15.786], [-4.665, 11.993, -15.79], [-1.714, 10.798, -15.795], [1.671, 6.618, -15.784], [-0.597, 9.42, -15.781], [2.792, 5.24, -15.779], [-3.54, 10.607, -15.781], [-5.65, 5.825, -15.784], [-1.593, 3.238, -14.358], [1.417, 2.057, -14.352], [-4.972, 7.445, -14.339], [0.575, 8.034, -14.319], [-2.447, 9.192, -14.294], [-5.369, 10.363, -14.304], [3.516, 6.875, -14.276], [-1.964, 6.217, -14.277], [0.918, 5.001, -14.254], [-4.496, 4.462, -14.246], [-7.478, 5.63, -14.224], [0.046, 2.933, -12.226], [-3.689, 6.462, -12.188], [-1.671, 10.58, -12.152], [-0.034, 6.543, -12.169], [-5.031, 11.98, -12.104], [-6.139, 8.596, -12.026], [-3.172, 2.896, -11.965], [-2.388, 8.42, -9.257], [-2.392, 1.81, -9.335], [-6.902, 8.107, -9.304], [4.552, 6.663, -9.427], [-0.112, 6.873, -9.035], [-4.504, 6.746, -8.824], [-4.641, 4.819, -6.848], [-4.689, 11.58, -7.045], [0.038, 4.925, -6.99], [-2.418, 9.873, -6.922], [-6.917, 9.824, -7.012], [-2.262, 3.287, -6.946], [-2.32, 8.201, -4.639], [-6.959, 8.201, -4.639], [-2.32, 1.64, -4.639], [-4.639, 6.561, -4.639], [-9.278, 6.561, -4.639], [0.0, 6.561, -4.639], [-4.639, 4.92, -2.32], [-4.639, 11.481, -2.32], [0.0, 4.92, -2.32], [-2.32, 9.841, -2.32], [-6.959, 9.841, -2.32], [-2.32, 3.28, -2.32], [-2.32, 8.201, 0.0], [-6.959, 8.201, 0.0], [-2.32, 1.64, 0.0], [-4.639, 6.561, 0.0], [-9.278, 6.561, 0.0], [0.0, 6.561, 0.0], [-4.639, 4.92, 2.32], [-4.639, 11.481, 2.32], [0.0, 4.92, 2.32], [-2.32, 9.841, 2.32], [-6.959, 9.841, 2.32], [-2.32, 3.28, 2.32], [-2.32, 8.201, 4.639], [-6.959, 8.201, 4.639], [-2.32, 1.64, 4.639], [-4.639, 6.561, 4.639], [-9.278, 6.561, 4.639], [0.0, 6.561, 4.639], [-4.634, 4.9, 7.001], [-4.609, 11.601, 7.011], [0.018, 5.178, 7.043], [-2.348, 9.914, 6.908], [-7.012, 10.226, 6.59], [-2.189, 3.644, 6.548], [-4.539, 12.303, 9.852], [-4.595, 4.92, 9.899], [-6.39, 7.42, 10.041], [-1.91, 6.209, 10.061], [-2.751, 9.661, 10.034], [0.711, 8.384, 10.088], [-0.598, 2.179, 10.075], [2.069, 4.307, 10.07], [-0.6, 9.751, 12.165], [-8.552, 7.374, 12.168], [-0.163, 6.784, 12.182], [0.282, 3.775, 12.175], [-3.088, 7.931, 12.173], [-6.072, 9.175, 12.181], [-2.26, 2.0, 12.215], [-2.728, 4.975, 12.243], [2.851, 5.586, 12.235], [-3.532, 10.973, 12.238], [-5.626, 6.156, 12.26], [-1.285, 8.158, 13.697], [-4.228, 9.357, 13.699], [-0.859, 5.18, 13.7], [0.981, 5.38, 13.698], [1.405, 2.403, 13.7], [-4.928, 7.764, 13.707], [1.672, 6.976, 13.709], [-1.551, 3.584, 13.709], [-2.413, 9.541, 13.719], [0.544, 8.351, 13.723], [-3.401, 3.376, 13.721], [2.104, 4.003, 13.721], [-0.423, 2.21, 13.722], [-1.982, 6.557, 13.725], [-3.811, 6.367, 13.722], [-5.345, 10.753, 13.716], [-6.746, 7.579, 13.727], [-6.344, 4.572, 13.72], [3.522, 7.183, 13.717], [-7.455, 5.986, 13.721], [-4.519, 4.76, 13.742], [-4.638, 12.36, 13.738], [-0.156, 6.766, 15.311], [0.276, 3.794, 15.311], [-6.049, 9.159, 15.315], [-3.108, 7.965, 15.314], [-2.258, 1.999, 15.32], [-2.683, 4.976, 15.319], [2.805, 5.584, 15.316], [-0.576, 9.741, 15.319], [-3.526, 10.943, 15.32], [-8.582, 7.379, 15.319], [-5.633, 6.176, 15.326], [-0.432, 2.204, 16.921], [-0.854, 5.183, 16.919], [-3.806, 6.375, 16.922], [-6.757, 7.571, 16.923], [1.676, 6.972, 16.922], [-1.277, 8.163, 16.923], [-4.228, 9.358, 16.922], [2.099, 3.993, 16.921], [-3.387, 3.392, 16.923], [-6.337, 4.586, 16.924], [-4.648, 12.342, 16.924], [-1.555, 3.588, 16.922], [-1.977, 6.568, 16.922], [-4.928, 7.763, 16.922], [1.399, 2.398, 16.922], [0.553, 8.357, 16.92], [-2.401, 9.551, 16.923], [-5.35, 10.747, 16.921], [0.976, 5.378, 16.92], [-4.509, 4.779, 16.925], [-7.46, 5.975, 16.922], [3.508, 7.168, 16.922], [0.272, 3.79, 18.521], [-0.15, 6.772, 18.522], [-3.103, 7.966, 18.523], [-6.055, 9.156, 18.524], [-2.258, 2.0, 18.521], [-0.572, 9.751, 18.523], [-3.524, 10.946, 18.525], [2.802, 5.581, 18.522], [-2.68, 4.98, 18.523], [-5.633, 6.177, 18.525], [-8.584, 7.369, 18.522], [-0.432, 2.201, 20.124], [-0.853, 5.185, 20.12], [-3.808, 6.377, 20.121], [-6.76, 7.568, 20.125], [1.678, 6.973, 20.125], [-1.275, 8.166, 20.125], [-4.227, 9.359, 20.126], [2.1, 3.992, 20.122], [-3.385, 3.394, 20.123], [-6.338, 4.587, 20.126], [-4.648, 12.341, 20.125], [-1.556, 3.588, 20.122], [-1.975, 6.571, 20.123], [-4.928, 7.762, 20.123], [1.397, 2.394, 20.121], [0.554, 8.36, 20.122], [-2.399, 9.552, 20.124], [-5.35, 10.746, 20.121], [0.978, 5.379, 20.122], [-4.509, 4.781, 20.121], [-7.461, 5.973, 20.126], [3.507, 7.168, 20.126]]}}, {"contact_face": "(0001)", "contact_strains_percent": [5.7, -0.9], "area_angstrom2": 91.3, "formula": "B88Cd35Te40Ti55", "electron_barrier_eV": -0.23, "hole_barrier_eV": 1.47, "interface_energy_J_per_m2": 1.77, "rough_electron_barriers_at_the_semiconductors_upper_and_lower_faces_from_the_field_in_its_middle_eV": [-0.38, -0.07], "k_mesh": [4, 2, 1], "largest_force_eV_per_angstrom": 0.054, "relaxation_settled": true, "thickest_mixed_layer_angstrom": 0.0, "contact_atoms": 143, "contact_atoms_over_3.6_angstrom_from_the_semiconductors": 120, "structure_from_the_learned_potential": {"lattice_angstrom": [[4.639, 6.561, 0.0], [-9.278, 6.561, 0.0], [3.925, -2.58, 43.657]], "species": ["Ti", "Ti", "Ti", "Ti", "Ti", "Ti", "Ti", "Ti", "Ti", "Ti", "Ti", "B", "B", "B", "B", "B", "B", "B", "B", "B", "B", "B", "B", "B", "B", "B", "B", "B", "B", "B", "B", "B", "B", "Ti", "Ti", "Ti", "Ti", "Ti", "Ti", "Ti", "Ti", "Ti", "Ti", "Ti", "Te", "Te", "Te", "Te", "Te", "Cd", "Cd", "Te", "Te", "Te", "Cd", "Cd", "Cd", "Te", "Te", "Te", "Cd", "Cd", "Cd", "Te", "Te", "Te", "Cd", "Cd", "Cd", "Te", "Te", "Te", "Cd", "Cd", "Cd", "Te", "Te", "Te", "Cd", "Cd", "Cd", "Te", "Te", "Te", "Cd", "Cd", "Cd", "Te", "Te", "Te", "Cd", "Cd", "Cd", "Te", "Te", "Te", "Cd", "Cd", "Cd", "Cd", "Te", "Cd", "Cd", "Te", "Te", "Cd", "Cd", "Cd", "Te", "Te", "Te", "Cd", "Cd", "Cd", "Te", "Te", "Te", "Te", "Te", "Ti", "Ti", "Ti", "Ti", "Ti", "Ti", "Ti", "Ti", "Ti", "Ti", "Ti", "B", "B", "B", "B", "B", "B", "B", "B", "B", "B", "B", "B", "B", "B", "B", "B", "B", "B", "B", "B", "B", "B", "Ti", "Ti", "Ti", "Ti", "Ti", "Ti", "Ti", "Ti", "Ti", "Ti", "Ti", "B", "B", "B", "B", "B", "B", "B", "B", "B", "B", "B", "B", "B", "B", "B", "B", "B", "B", "B", "B", "B", "B", "Ti", "Ti", "Ti", "Ti", "Ti", "Ti", "Ti", "Ti", "Ti", "Ti", "Ti", "B", "B", "B", "B", "B", "B", "B", "B", "B", "B", "B", "B", "B", "B", "B", "B", "B", "B", "B", "B", "B", "B"], "cartesian_positions_angstrom": [[-2.446, 9.897, -17.496], [-0.338, 7.506, -17.492], [-4.133, 3.941, -17.492], [-2.03, 1.547, -17.487], [-4.561, 12.282, -17.484], [-3.293, 6.912, -17.48], [-1.183, 4.532, -17.478], [0.926, 2.144, -17.474], [-5.404, 9.298, -17.477], [-6.241, 6.322, -17.473], [1.765, 5.123, -17.471], [-0.748, 9.303, -15.919], [-2.017, 8.102, -15.919], [-4.132, 10.489, -15.914], [-0.349, 0.947, -15.904], [0.918, 8.712, -15.909], [-2.459, 3.345, -15.905], [-2.862, 11.677, -15.901], [-3.705, 8.695, -15.888], [-5.813, 4.535, -15.889], [-0.772, 2.744, -15.88], [-7.936, 6.914, -15.883], [0.075, 5.721, -15.881], [-4.553, 5.726, -15.879], [3.023, 6.32, -15.875], [2.187, 3.338, -15.874], [1.341, 6.914, -15.873], [-5.823, 11.084, -15.869], [-1.595, 6.312, -15.871], [-2.881, 5.132, -15.863], [-4.979, 7.509, -15.86], [0.504, 3.932, -15.851], [-6.661, 8.106, -15.85], [-2.416, 9.857, -14.43], [-4.532, 12.273, -14.394], [-2.049, 1.591, -14.393], [-0.346, 7.56, -14.36], [0.902, 2.102, -14.355], [-1.215, 4.507, -14.358], [-3.257, 6.938, -14.354], [-6.254, 6.279, -14.344], [-5.365, 9.338, -14.34], [1.741, 5.148, -14.308], [-4.139, 3.901, -14.315], [-0.536, 0.752, -12.297], [2.192, 3.241, -12.298], [-3.752, 10.669, -12.273], [-0.15, 5.843, -12.196], [-4.557, 5.879, -12.192], [-1.426, 8.77, -11.986], [-2.823, 2.932, -11.936], [-2.262, 8.233, -9.309], [-2.503, 1.862, -9.269], [-6.934, 8.22, -9.228], [-0.001, 6.577, -9.147], [-4.636, 6.683, -9.23], [-0.09, 0.399, -9.014], [-4.658, 4.966, -6.994], [-4.674, 11.518, -7.018], [0.042, 4.871, -6.956], [-2.332, 9.893, -6.938], [-6.903, 9.779, -6.94], [-2.358, 3.368, -6.856], [-2.32, 8.201, -4.639], [-6.959, 8.201, -4.639], [-2.32, 1.64, -4.639], [-4.639, 6.561, -4.639], [-9.278, 6.561, -4.639], [0.0, 6.561, -4.639], [-4.639, 4.92, -2.32], [-4.639, 11.481, -2.32], [0.0, 4.92, -2.32], [-2.32, 9.841, -2.32], [-6.959, 9.841, -2.32], [-2.32, 3.28, -2.32], [-2.32, 8.201, 0.0], [-6.959, 8.201, 0.0], [-2.32, 1.64, 0.0], [-4.639, 6.561, 0.0], [-9.278, 6.561, 0.0], [0.0, 6.561, 0.0], [-4.639, 4.92, 2.32], [-4.639, 11.481, 2.32], [0.0, 4.92, 2.32], [-2.32, 9.841, 2.32], [-6.959, 9.841, 2.32], [-2.32, 3.28, 2.32], [-2.32, 8.201, 4.639], [-6.959, 8.201, 4.639], [-2.32, 1.64, 4.639], [-4.639, 6.561, 4.639], [-9.278, 6.561, 4.639], [0.0, 6.561, 4.639], [-4.651, 4.957, 7.004], [-4.593, 11.461, 6.938], [-0.014, 4.87, 6.944], [-2.286, 9.824, 6.937], [-6.923, 9.835, 6.953], [-2.362, 3.303, 6.906], [-9.156, 6.679, 9.097], [2.276, 8.007, 9.085], [-0.146, 6.54, 9.2], [-4.594, 6.584, 9.32], [-2.357, 8.277, 9.355], [-6.858, 8.3, 9.395], [-2.218, 2.938, 11.378], [-2.375, 10.165, 11.443], [2.37, 3.651, 11.491], [-0.169, 4.854, 11.498], [-4.434, 4.702, 11.51], [-4.619, 11.86, 11.568], [-0.907, 5.016, 14.23], [-8.894, 6.341, 14.238], [-3.958, 4.706, 14.272], [-1.675, 1.959, 14.392], [-0.345, 7.861, 14.458], [-4.948, 7.612, 14.513], [-2.507, 10.421, 14.512], [2.207, 3.884, 14.528], [1.477, 7.352, 16.56], [-0.653, 9.722, 16.563], [-2.309, 3.772, 16.564], [-6.553, 8.518, 16.592], [-3.615, 9.071, 16.61], [-1.477, 6.663, 16.617], [-7.409, 5.578, 16.624], [-0.182, 1.317, 16.627], [-5.677, 11.514, 16.636], [0.612, 4.332, 16.666], [-4.413, 6.11, 16.686], [-3.584, 2.544, 18.101], [-1.898, 8.508, 18.105], [1.893, 5.539, 18.118], [-0.219, 7.915, 18.119], [-5.284, 9.709, 18.124], [0.208, 6.13, 18.124], [3.163, 6.729, 18.125], [-1.905, 1.954, 18.127], [-4.002, 10.893, 18.128], [-2.328, 10.3, 18.132], [-5.701, 4.923, 18.133], [-0.641, 3.136, 18.133], [1.047, 2.557, 18.135], [-3.168, 7.316, 18.137], [-4.011, 4.32, 18.144], [-6.119, 6.723, 18.147], [2.319, 3.748, 18.152], [-2.74, 5.513, 18.156], [-7.799, 7.324, 18.157], [-1.065, 4.927, 18.158], [-4.857, 7.911, 18.161], [-4.431, 12.693, 18.164], [1.472, 7.322, 19.728], [-0.638, 9.697, 19.733], [-3.586, 9.108, 19.734], [-5.696, 11.495, 19.739], [-1.476, 6.723, 19.739], [-0.216, 1.356, 19.739], [-6.538, 8.515, 19.742], [0.631, 4.338, 19.74], [-2.325, 3.732, 19.741], [-7.383, 5.526, 19.744], [-4.432, 6.122, 19.746], [-3.168, 7.318, 21.348], [-4.012, 4.335, 21.346], [-0.216, 7.915, 21.345], [-5.276, 9.705, 21.347], [-6.12, 6.723, 21.348], [-2.325, 10.299, 21.347], [1.893, 5.532, 21.344], [1.05, 2.548, 21.346], [-4.433, 12.688, 21.349], [-1.06, 4.933, 21.347], [-1.904, 1.951, 21.345], [-1.898, 8.509, 21.345], [-2.741, 5.526, 21.348], [-3.586, 2.545, 21.344], [-4.007, 10.895, 21.348], [-4.849, 7.913, 21.35], [-5.694, 4.929, 21.348], [3.162, 6.721, 21.345], [2.32, 3.739, 21.349], [-7.802, 7.317, 21.349], [0.211, 6.124, 21.345], [-0.633, 3.142, 21.346], [-3.586, 9.106, 22.958], [-4.429, 6.124, 22.959], [-0.634, 9.703, 22.956], [-5.694, 11.493, 22.956], [-6.538, 8.511, 22.957], [-7.381, 5.528, 22.957], [1.474, 7.318, 22.953], [0.631, 4.336, 22.956], [-0.212, 1.354, 22.955], [-1.478, 6.721, 22.957], [-2.321, 3.74, 22.956], [-3.167, 7.318, 24.567], [-4.01, 4.337, 24.566], [-0.215, 7.915, 24.562], [-5.275, 9.703, 24.564], [-6.118, 6.722, 24.566], [-2.324, 10.299, 24.566], [1.894, 5.529, 24.56], [1.052, 2.548, 24.563], [-4.431, 12.688, 24.562], [-1.058, 4.934, 24.566], [-1.901, 1.953, 24.561], [-1.898, 8.508, 24.566], [-2.74, 5.527, 24.569], [-3.583, 2.546, 24.563], [-4.005, 10.893, 24.565], [-4.848, 7.912, 24.569], [-5.692, 4.931, 24.566], [3.165, 6.72, 24.56], [2.321, 3.738, 24.564], [-7.8, 7.317, 24.563], [0.212, 6.123, 24.563], [-0.631, 3.143, 24.563]]}, "structure_relaxed_in_r2scan": {"lattice_angstrom": [[4.639, 6.561, 0.0], [-9.278, 6.561, 0.0], [3.92, -2.579, 43.615]], "species": ["Ti", "Ti", "Ti", "Ti", "Ti", "Ti", "Ti", "Ti", "Ti", "Ti", "Ti", "B", "B", "B", "B", "B", "B", "B", "B", "B", "B", "B", "B", "B", "B", "B", "B", "B", "B", "B", "B", "B", "B", "Ti", "Ti", "Ti", "Ti", "Ti", "Ti", "Ti", "Ti", "Ti", "Ti", "Ti", "Te", "Te", "Te", "Te", "Te", "Cd", "Cd", "Te", "Te", "Te", "Cd", "Cd", "Cd", "Te", "Te", "Te", "Cd", "Cd", "Cd", "Te", "Te", "Te", "Cd", "Cd", "Cd", "Te", "Te", "Te", "Cd", "Cd", "Cd", "Te", "Te", "Te", "Cd", "Cd", "Cd", "Te", "Te", "Te", "Cd", "Cd", "Cd", "Te", "Te", "Te", "Cd", "Cd", "Cd", "Te", "Te", "Te", "Cd", "Cd", "Cd", "Cd", "Te", "Cd", "Cd", "Te", "Te", "Cd", "Cd", "Cd", "Te", "Te", "Te", "Cd", "Cd", "Cd", "Te", "Te", "Te", "Te", "Te", "Ti", "Ti", "Ti", "Ti", "Ti", "Ti", "Ti", "Ti", "Ti", "Ti", "Ti", "B", "B", "B", "B", "B", "B", "B", "B", "B", "B", "B", "B", "B", "B", "B", "B", "B", "B", "B", "B", "B", "B", "Ti", "Ti", "Ti", "Ti", "Ti", "Ti", "Ti", "Ti", "Ti", "Ti", "Ti", "B", "B", "B", "B", "B", "B", "B", "B", "B", "B", "B", "B", "B", "B", "B", "B", "B", "B", "B", "B", "B", "B", "Ti", "Ti", "Ti", "Ti", "Ti", "Ti", "Ti", "Ti", "Ti", "Ti", "Ti", "B", "B", "B", "B", "B", "B", "B", "B", "B", "B", "B", "B", "B", "B", "B", "B", "B", "B", "B", "B", "B", "B"], "cartesian_positions_angstrom": [[-2.445, 9.894, -17.483], [-0.339, 7.506, -17.477], [-4.133, 3.934, -17.476], [-2.029, 1.541, -17.479], [-4.559, 12.282, -17.474], [-3.292, 6.905, -17.466], [-1.184, 4.531, -17.466], [0.929, 2.141, -17.47], [-5.403, 9.294, -17.468], [-6.238, 6.317, -17.462], [1.765, 5.12, -17.464], [-0.749, 9.299, -15.89], [-2.017, 8.099, -15.898], [-4.13, 10.484, -15.901], [-0.342, 0.943, -15.896], [0.92, 8.709, -15.886], [-2.454, 3.339, -15.891], [-2.862, 11.677, -15.881], [-3.708, 8.691, -15.879], [-5.817, 4.531, -15.859], [-0.768, 2.739, -15.882], [-7.934, 6.915, -15.866], [0.078, 5.715, -15.861], [-4.554, 5.727, -15.856], [3.024, 6.314, -15.874], [2.188, 3.333, -15.872], [1.343, 6.91, -15.852], [-5.825, 11.084, -15.866], [-1.595, 6.312, -15.859], [-2.876, 5.125, -15.843], [-4.983, 7.507, -15.851], [0.51, 3.926, -15.853], [-6.659, 8.104, -15.844], [-2.444, 9.845, -14.422], [-4.546, 12.27, -14.396], [-2.021, 1.58, -14.408], [-0.347, 7.55, -14.365], [0.909, 2.126, -14.354], [-1.197, 4.491, -14.352], [-3.268, 6.932, -14.339], [-6.24, 6.281, -14.329], [-5.376, 9.344, -14.347], [1.742, 5.137, -14.308], [-4.136, 3.908, -14.332], [-0.543, 0.743, -12.302], [2.203, 3.267, -12.293], [-3.683, 10.74, -12.26], [-0.211, 5.829, -12.193], [-4.557, 5.843, -12.177], [-1.366, 8.802, -12.04], [-2.864, 2.928, -12.016], [-2.273, 8.26, -9.32], [-2.497, 1.872, -9.278], [-6.943, 8.192, -9.221], [-0.015, 6.609, -9.163], [-4.624, 6.683, -9.265], [-0.109, 0.392, -9.055], [-4.66, 4.969, -6.98], [-4.677, 11.515, -7.007], [0.03, 4.88, -6.95], [-2.333, 9.881, -6.978], [-6.916, 9.783, -6.97], [-2.366, 3.358, -6.886], [-2.32, 8.201, -4.639], [-6.959, 8.201, -4.639], [-2.32, 1.64, -4.639], [-4.639, 6.561, -4.639], [-9.278, 6.561, -4.639], [0.0, 6.561, -4.639], [-4.639, 4.92, -2.32], [-4.639, 11.481, -2.32], [0.0, 4.92, -2.32], [-2.32, 9.841, -2.32], [-6.959, 9.841, -2.32], [-2.32, 3.28, -2.32], [-2.32, 8.201, 0.0], [-6.959, 8.201, 0.0], [-2.32, 1.64, 0.0], [-4.639, 6.561, 0.0], [-9.278, 6.561, 0.0], [0.0, 6.561, 0.0], [-4.639, 4.92, 2.32], [-4.639, 11.481, 2.32], [0.0, 4.92, 2.32], [-2.32, 9.841, 2.32], [-6.959, 9.841, 2.32], [-2.32, 3.28, 2.32], [-2.32, 8.201, 4.639], [-6.959, 8.201, 4.639], [-2.32, 1.64, 4.639], [-4.639, 6.561, 4.639], [-9.278, 6.561, 4.639], [0.0, 6.561, 4.639], [-4.651, 4.964, 6.991], [-4.594, 11.47, 6.925], [-0.014, 4.878, 6.934], [-2.288, 9.82, 6.97], [-6.926, 9.83, 6.987], [-2.365, 3.299, 6.943], [-9.147, 6.669, 9.123], [2.278, 8.005, 9.094], [-0.151, 6.527, 9.234], [-4.593, 6.575, 9.349], [-2.352, 8.286, 9.369], [-6.852, 8.311, 9.4], [-2.216, 2.952, 11.411], [-2.368, 10.196, 11.491], [2.393, 3.674, 11.551], [-0.157, 4.858, 11.506], [-4.429, 4.716, 11.508], [-4.598, 11.897, 11.583], [-0.902, 5.012, 14.304], [-8.746, 6.468, 14.287], [-3.934, 4.675, 14.331], [-1.663, 1.977, 14.395], [-0.333, 7.86, 14.459], [-4.906, 7.603, 14.501], [-2.516, 10.444, 14.522], [2.222, 3.902, 14.542], [1.467, 7.347, 16.56], [-0.666, 9.706, 16.578], [-2.315, 3.76, 16.589], [-6.549, 8.508, 16.591], [-3.615, 9.077, 16.63], [-1.475, 6.673, 16.624], [-7.42, 5.563, 16.633], [-0.199, 1.309, 16.638], [-5.683, 11.507, 16.65], [0.632, 4.322, 16.669], [-4.418, 6.119, 16.679], [-3.591, 2.539, 18.103], [-1.9, 8.502, 18.114], [1.891, 5.534, 18.127], [-0.221, 7.907, 18.125], [-5.284, 9.699, 18.124], [0.21, 6.123, 18.12], [3.161, 6.724, 18.127], [-1.907, 1.943, 18.126], [-4.003, 10.888, 18.136], [-2.331, 10.292, 18.137], [-5.702, 4.919, 18.124], [-0.643, 3.133, 18.127], [1.048, 2.542, 18.131], [-3.172, 7.312, 18.138], [-4.016, 4.316, 18.137], [-6.122, 6.717, 18.141], [2.318, 3.739, 18.144], [-2.745, 5.51, 18.143], [-7.8, 7.318, 18.149], [-1.068, 4.923, 18.144], [-4.859, 7.906, 18.157], [-4.432, 12.688, 18.16], [1.471, 7.317, 19.726], [-0.639, 9.691, 19.73], [-3.59, 9.105, 19.734], [-5.7, 11.49, 19.74], [-1.478, 6.715, 19.735], [-0.216, 1.349, 19.739], [-6.542, 8.508, 19.739], [0.628, 4.332, 19.736], [-2.328, 3.731, 19.731], [-7.383, 5.525, 19.741], [-4.434, 6.116, 19.742], [-3.17, 7.312, 21.342], [-4.014, 4.329, 21.342], [-0.218, 7.909, 21.338], [-5.278, 9.7, 21.341], [-6.122, 6.718, 21.343], [-2.326, 10.294, 21.339], [1.891, 5.526, 21.342], [1.047, 2.544, 21.341], [-4.435, 12.682, 21.342], [-1.062, 4.928, 21.338], [-1.906, 1.945, 21.339], [-1.899, 8.505, 21.341], [-2.743, 5.523, 21.339], [-3.587, 2.54, 21.338], [-4.008, 10.891, 21.343], [-4.851, 7.91, 21.342], [-5.694, 4.925, 21.34], [3.16, 6.718, 21.339], [2.318, 3.737, 21.341], [-7.804, 7.314, 21.342], [0.209, 6.121, 21.339], [-0.636, 3.14, 21.341], [-3.588, 9.103, 22.941], [-4.432, 6.12, 22.94], [-0.638, 9.7, 22.941], [-5.698, 11.488, 22.941], [-6.54, 8.507, 22.942], [-7.384, 5.525, 22.943], [1.472, 7.316, 22.941], [0.628, 4.331, 22.939], [-0.214, 1.349, 22.939], [-1.48, 6.718, 22.941], [-2.323, 3.735, 22.941], [-3.17, 7.314, 24.542], [-4.013, 4.334, 24.543], [-0.218, 7.909, 24.538], [-5.277, 9.697, 24.543], [-6.122, 6.718, 24.542], [-2.327, 10.295, 24.54], [1.891, 5.524, 24.538], [1.048, 2.544, 24.542], [-4.435, 12.684, 24.539], [-1.061, 4.928, 24.541], [-1.904, 1.949, 24.539], [-1.9, 8.506, 24.543], [-2.743, 5.524, 24.542], [-3.586, 2.543, 24.54], [-4.007, 10.89, 24.542], [-4.851, 7.909, 24.543], [-5.694, 4.929, 24.542], [3.162, 6.718, 24.539], [2.318, 3.735, 24.54], [-7.803, 7.315, 24.54], [0.209, 6.12, 24.54], [-0.634, 3.142, 24.544]]}}], "notes_on_the_results": {"notes": ["in cells 1, 2 and 3 the two interfaces together are rich in the semiconductor's anions, as the search could choose among a face's endings and add atoms; a real contact with fewer to draw on could have another barrier", "at electron barriers under 0.12 eV the Fermi level is inside r²SCAN's own conduction band, whose electrons may hold the barrier up", "the search could add or remove atoms at the chemical potentials given, as if from a reservoir, and the interface energy includes what that gained; had the two crystals been their only source, with pure elements left over, the same cells would give 3.64 J/m², or less if those elements reacted in turn", "the calculated gap is 0.2 to 0.4 eV narrower than the measured one"]}, "run_times": ["structure search with the learned potential PET-MAD, 4 runs (145 to 233 atoms): 836 to 1,142 s each on 16 vCPUs (AMD EPYC).", "r²SCAN relaxation in our DFT code, 3 runs (145 to 218 atoms): 157 to 369 s each on 16 vCPUs (AMD EPYC, Intel Xeon).", "r²SCAN single point in our DFT code (145 atoms): 780 s on 16 vCPUs (AMD EPYC).", "r²SCAN single point in our DFT code (206 atoms): 311 s on 16 vCPUs (AMD EPYC).", "r²SCAN single point in our DFT code (218 atoms): 167 s on 60 vCPUs (AMD EPYC)."]}